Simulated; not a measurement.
{"formula": "SrNb5Se8", "space_group": "C2/m", "property": "surface energy and work function", "of": {"face": "(1 0 0)", "terminations": ["Se, with Nb at 1.19 Å beneath it as cut", "Nb, with 2 Se at 1.14 Å beneath it as cut"]}, "method": {"name": "r²SCAN on a slab", "program": "dft"}, "notes": ["The cut breaks 12.1 Nb–Se (2.69 to 2.86 Å) and 6.0 Sr–Se (3.20 Å) bonds per nm², for the two new faces together.", "The slab's two sides differ, so its energy and stress are their means, and any pair of numbers is in the order of the terminations.", "The slab is bare and stoichiometric. A learned potential (PET-OMat) chose its cut and starting positions, from which r²SCAN relaxed it, with its middle held."], "caution": "Some of these results are doubtful; see the notes after them.", "values": {"mean_surface_energy_J_per_m2": null, "work_function_eV": null}, "structure": {"cell": {"a": 18.331, "b": 3.543, "c": 9.366, "beta": 104.69}, "sites": [["Sr", "2a", 0, 0, 0], ["Nb", "2d", 0, 0.5, 0.5], ["Nb", "4i", 0.1403, 0, 0.486], ["Nb", "4i", 0.2125, 0, 0.8773], ["Se", "4i", 0.0744, 0, 0.689], ["Se", "4i", 0.2603, 0, 0.3408], ["Se", "4i", 0.3544, 0, 0.9988], ["Se", "4i", 0.4223, 0, 0.7045]], "relaxed_in": "r²SCAN", "starting_structure": "a calculated one from the Materials Project", "slab": {"atoms": 56, "thickness_A": 17.7, "surface_cell": {"a": 3.54, "b": 18.73, "gamma": 90.0}}}, "ground_state": {"method": "r²SCAN", "program": "dft", "energy_above_hull_meV_per_atom": 110, "magnetic_order": "antiferromagnetic", "kind_of_order_is_decided_in_this_method": false}, "notes_on_the_results": {"notes": ["The slab, or the cell that it's set against, may not have kept the crystal's state of spins and orbitals. More than 3.5 Å below the face, neighbouring atoms move 0.7 Å against each other as the slab relaxes, so it may no longer be a piece of this crystal. So its figures are unreliable, and none is given as a value.", "The remaining notes are on the crystal's structure and ground state.", "The magnetic order is undecided, since the lowest states are too close to rank with confidence. DFT often gives a metal weak moments that the real one lacks, so this one's may not be real."], "on_the_method": {"known_error": "None applies, since it gives no value."}}, "run_times": {"this_property": ["The learned potential PET-OMat, first guess at the structure, which DFT may not use (28 atoms): 9 s on 4 vCPUs (AMD EPYC).", "The learned potential PET-OMat, screening and relaxations of candidate slabs, 3 runs (at most 96 atoms): from 79 s (1 face) to 4.2 min (9 faces) on 16 vCPUs (AMD EPYC), summing to 7.8 min.", "r²SCAN relaxation in a fixed cell, 6 runs (spin-polarised, cell with vacuum): from 4.8 min (28 atoms, 44 k-points, 7 steps) to 22 min (56 atoms, 22 k-points, 10 steps) on 16 vCPUs (AMD EPYC), summing to 74 min.", "r²SCAN single point, 9 runs: from 2.0 min (28 atoms, 432 k-points) to 8.4 min (56 atoms, 48 k-points, spin-polarised, cell with vacuum) on 16 vCPUs (AMD EPYC), summing to 44 min.", "Together these used 33 vCPU-hours.", "These runs were for 5 cuts of its faces together."]}}